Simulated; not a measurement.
{"formula": "Hg3ZnTe4", "space_group": "I-42m", "property": "relaxed structure and formation energy", "method": {"name": "r²SCAN+rVV10", "program": "our DFT code", "known_error": "On compounds with a large volume per atom in our tests, it missed measured formation enthalpies by 0.06 eV per atom and volumes by 1.7% on average. Its competing phases and elements may have used one too. Put on one zero, their energies agreed within 0.13 meV per atom in nine of ten, but about one magnetic run in fifty ended in another state."}, "notes": ["A learned potential took the relaxation's first steps, and DFT finished it. No distortion of lower symmetry was looked for, except any that an order of spins or orbitals brings, so the crystal may be unstable against one.", "The values with spin–orbit coupling rest on a further run, with no atom moved. All the others leave it out. In our tests on six compounds, our DFT code and VASP differed by 0.01 eV per atom on average in the coupling's effect on the formation energy.", "The hull is built from a list of measured and predicted phases of these elements, in the same method. Most of those were relaxed by a learned potential and then loosely by DFT, which in a few left the potential's cell as it was.", "A label such as Hg1 counts that element's sites, in the structure's order.", "The formation energy is relative to solid Hg, hcp Zn and trigonal Te.", "Our list of phases has no other structure of this formula, so none was compared."], "caution": "Some of these results are doubtful; see the notes after them.", "structure": {"cell": {"a": 6.412, "c": 12.804}, "sites": [["Hg", "2a", 0, 0, 0], ["Hg", "4d", 0, 0.5, 0.25], ["Zn", "2b", 0, 0, 0.5], ["Te", "8i", 0.2372, 0.2372, 0.3805]], "relaxed_in": "r²SCAN+rVV10", "before_relaxation": {"source": "a calculated one from the Alexandria database", "space_group": "I-42m", "cell": {"a": 6.528, "c": 13.037}, "sites": [["Hg", "2a", 0, 0, 0], ["Hg", "4d", 0, 0.5, 0.25], ["Zn", "2b", 0, 0, 0.5], ["Te", "8i", 0.2373, 0.2373, 0.3805]]}}, "values": {"formation_energy_eV_per_atom": -0.25, "energy_above_hull_meV_per_atom": 4, "cohesive_energy_eV_per_atom": 1.99, "band_gap_eV": 0.0, "states_at_fermi_level_per_eV_per_atom": 0.001, "unenhanced_sommerfeld_coefficient_mJ_per_K2_per_mol_of_atoms": 0.003, "density_g_per_cm3": 7.43, "volume_Å3_per_atom": 32.91, "magnetic_order": "none", "formation_energy_with_spin_orbit_eV_per_atom": -0.262, "band_gap_with_spin_orbit_eV": 0.0, "states_at_fermi_level_with_spin_orbit_per_eV_per_atom": 0.0, "dimensions_of_bonding": 3, "is_polar": false, "nearest_neighbours_Å": {"Zn–Te": 2.64, "Hg–Te": 2.82}, "neighbours": {"Hg1": "4 Te at 2.83 Å [HgTe₄ tetrahedron, angles 107 to 115°]", "Hg2": "4 Te at 2.82 Å [HgTe₄ tetrahedron]", "Zn": "4 Te at 2.64 Å [ZnTe₄ tetrahedron]", "Te": "1 Zn at 2.64 Å and 3 Hg (2 at 2.82 and 1 at 2.83 Å)"}, "lowest_mixture_of_other_formulas": [{"formula": "HgTe", "space_group": "F-43m", "share_of_atoms": 0.75, "formation_energy_eV_per_atom": -0.161, "structure_is_from": "the Materials Project"}, {"formula": "ZnTe", "space_group": "F-43m", "share_of_atoms": 0.25, "formation_energy_eV_per_atom": -0.534, "structure_is_from": "the Materials Project"}], "energy_above_that_mixture_meV_per_atom": 4}, "notes_on_the_results": {"notes": ["The states at the Fermi level are averaged over about 0.1 eV. The mesh of k-points doesn't resolve so few, so they and the Sommerfeld coefficient are only rough.", "The relaxed crystal is itself among the listed phases, one from Alexandria.", "No lower state came from starting with parallel spins.", "Any gap is under 0.05 eV, as the valence and conduction bands touch or nearly do. They are at most 0.04 eV apart.", "With spin–orbit coupling any gap is at most 0.03 eV.", "Its bands, in r²SCAN+rVV10, touch or overlap only slightly, and that functional can close a real gap."]}, "run_times": {"relaxation_and_ground_state": ["The learned potential PET-MAD, first guess at the structure, which DFT may not use (8 atoms): 9 s on 4 vCPUs (Intel Xeon).", "Our DFT code, r²SCAN+rVV10 single point, 5 runs (8 atoms): from 10 s (147 k-points, light settings) to 25 s (392 k-points) on 4 vCPUs (AMD EPYC), summing to 85 s.", "Our DFT code, r²SCAN+rVV10 relaxation (8 atoms, 147 k-points, 5 steps): 10 s on 16 vCPUs (AMD EPYC).", "Our DFT code, r²SCAN+rVV10 single point with band energies, 2 runs (8 atoms, 200 k-points): 11 s (bands at 90 k-points) and 20 s (bands at 278 k-points) on 16 vCPUs (AMD EPYC).", "Our DFT code, r²SCAN+rVV10 single point with band energies (8 atoms, 200 k-points, bands at 3 k-points): 18 s on 4 vCPUs (AMD EPYC).", "Our DFT code, r²SCAN+rVV10 single point with density of states (8 atoms, 75 k-points, 600-point k-mesh for the density of states): 37 s on 4 vCPUs (AMD EPYC).", "Our DFT code, r²SCAN+rVV10+SOC single point with density of states (8 atoms, 75 k-points, 600-point k-mesh for the density of states): 64 s on 16 vCPUs (AMD EPYC).", "Our DFT code, r²SCAN+rVV10+SOC single point with band energies (8 atoms, 75 k-points, bands at 7 k-points): 13 s on 16 vCPUs (AMD EPYC).", "Together these used 41 vCPU-minutes."]}}